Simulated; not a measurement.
{"material": "Ni₃Ge on diamond(110)", "family": "contacts to diamond", "design": {"semiconductor": "diamond", "face": "(110)", "contact": "Ni3Ge", "termination": null}, "name": "Ni₃Ge on diamond(110)", "semiconductor": "diamond", "semiconductor_face": "(110)", "contact": "Ni3Ge", "contact_structure": "Cu₃Au type", "contact_space_group": "Pm-3m", "spin": "none, so any magnetic order is left out", "terminating_element": null, "segregated_element": null, "method": "Periodic cells of alternating semiconductor and contact, each with two interfaces and its own orientation of the contact, which takes the strain. The learned potential PET-MAD chose each cell's endings and arrangement. Our DFT code then relaxed all but the semiconductor's middle in r²SCAN (PAW, 480 eV). A barrier joins r²SCAN's Fermi level to the bulk's HSE06 band edges through the electrostatic potential in that middle, with spin–orbit coupling in the valence edge. It and the interface energy are means of the cell's two interfaces. The interface energy is against the bulk semiconductor and the strained contact, whose strain energy is the learned potential's, at the chemical potentials given, which are in the middle of any range that is left free, and against the pure element for any added atoms. That with no reservoir has each cell at the potentials that favour it least, of those that the two crystals allow. A relaxation has settled once its forces are under 0.12 eV/Å and the next step promises under 0.03 eV, or once they are under 0.35 eV/Å and two steps have gained under 0.03 eV.", "check_against_measurements": {"summary": "This method failed its comparison with measurements on such contacts. Against published hole barriers of 38 contacts on bare or terminated diamond, it was 0.62 eV off (root mean square), and 0.31 eV too high on average. The difference between two contacts or terminations was 0.66 eV off, which ties with the 0.67 eV of predicting none. Compounds and interface energies are unchecked. That comparison came before terminated faces were made to keep their order, and a rerun of most of those cases was no better. The calculated gap is 5.30 eV, against a measured 5.47 (as quoted by Baumann and Nemanich, Journal of Applied Physics 83, 2072, 1998). So these values are this method's, and aren't known to be a real contact's.", "properties": {}}, "notes": ["every interface is clean and at 0 K; the search lets the outer 3 to 4 Å of each crystal mix, which for a reactive metal can take up most or all of the contact, as that may be only 11 Å thick", "the search is short and can miss the lowest arrangement, and the barriers have no image lowering or band bending", "the k-mesh is shifted to leave out the zone's centre, so states at a band's very edge aren't sampled; a negative barrier means that the Fermi level lies in the band, and its size is rough", "VASP supplied the band edges' small steps from the k-mesh to the true extrema, and the spin–orbit shift"], "electron_barrier_eV": 4.28, "hole_barrier_eV": 1.02, "hse06_band_gap_eV": 5.3, "interface_energy_J_per_m2": 4.2, "interface_energy_with_no_reservoir_J_per_m2": 4.37, "values_are": "means over the cells", "cells_without_a_result": 0, "barrier_standard_error_eV": 0.09, "barrier_standard_error_is": "from these cells' scatter", "chemical_potentials_against_the_elements_eV": {"C": 0.0, "Ni": -0.16, "Ge": -0.49}, "cells": [{"contact_face": "(110)", "contact_strains_percent": [0.8, 0.8], "area_angstrom2": 35.9, "formula": "C96Ge10Ni34", "electron_barrier_eV": 4.44, "hole_barrier_eV": 0.86, "interface_energy_J_per_m2": 3.98, "k_mesh": [6, 6, 1], "largest_force_eV_per_angstrom": 0.303, "relaxation_settled": true, "thickest_mixed_layer_angstrom": 0.0, "contact_atoms": 44, "contact_atoms_over_3.6_angstrom_from_the_semiconductors": 28, "structure_from_the_learned_potential": {"lattice_angstrom": [[5.035, 3.561, 0.0], [-5.035, 3.561, 0.0], [0.008, 2.324, 29.22]], "species": ["Ni", "Ni", "Ni", "Ni", "Ge", "Ge", "Ni", "Ni", "Ni", "Ni", "Ni", "Ni", "C", "C", "C", "C", "C", "C", "C", "C", "C", "C", "C", "C", "C", "C", "C", "C", "C", "C", "C", "C", "C", "C", "C", "C", "C", "C", "C", "C", "C", "C", "C", "C", "C", "C", "C", "C", "C", "C", "C", "C", "C", "C", "C", "C", "C", "C", "C", "C", "C", "C", "C", "C", "C", "C", "C", "C", "C", "C", "C", "C", "C", "C", "C", "C", "C", "C", "C", "C", "C", "C", "C", "C", "C", "C", "C", "C", "C", "C", "C", "C", "C", "C", "C", "C", "C", "C", "C", "C", "C", "C", "C", "C", "C", "C", "C", "C", "Ni", "Ni", "Ni", "Ni", "Ni", "Ni", "Ge", "Ge", "Ni", "Ni", "Ni", "Ni", "Ge", "Ge", "Ni", "Ni", "Ni", "Ni", "Ni", "Ni", "Ge", "Ge", "Ni", "Ni", "Ni", "Ni", "Ni", "Ni", "Ge", "Ge", "Ni", "Ni"], "cartesian_positions_angstrom": [[-3.784, 3.726, -10.876], [-1.265, 3.726, -10.876], [1.251, 3.726, -10.876], [3.77, 3.726, -10.876], [-2.524, 1.948, -9.706], [2.511, 1.948, -9.706], [-0.006, 1.976, -9.648], [-0.007, 5.536, -9.648], [-3.79, 3.884, -8.314], [-1.264, 3.884, -8.314], [1.244, 3.886, -8.312], [3.772, 3.883, -8.317], [-0.001, 2.643, -6.941], [1.26, 1.791, -6.948], [0.0, 6.206, -6.943], [1.26, 5.349, -6.937], [-1.259, 5.349, -6.942], [-1.257, 1.782, -6.945], [-2.513, 2.645, -6.92], [2.52, 2.652, -6.918], [0.004, 3.567, -5.675], [0.001, 0.006, -5.676], [-2.514, 3.571, -5.673], [1.258, 4.446, -5.664], [-3.774, 4.446, -5.672], [2.511, 3.571, -5.668], [-1.254, 4.445, -5.67], [3.776, 4.44, -5.669], [-0.004, 2.663, -4.401], [-2.515, 2.668, -4.401], [-1.256, 5.336, -4.407], [-1.26, 1.775, -4.406], [2.518, 2.668, -4.402], [-0.0, 6.23, -4.4], [1.257, 1.779, -4.404], [1.258, 5.34, -4.403], [-2.518, 3.561, -3.147], [1.259, 4.451, -3.147], [0.0, 0.0, -3.147], [-1.259, 4.451, -3.147], [0.0, 3.561, -3.147], [-1.259, 0.89, -3.147], [2.518, 3.561, -3.147], [1.259, 0.89, -3.147], [-1.259, 5.341, -1.888], [-2.518, 2.67, -1.888], [1.259, 1.78, -1.888], [0.0, 6.231, -1.888], [1.259, 5.341, -1.888], [0.0, 2.67, -1.888], [-1.259, 1.78, -1.888], [2.518, 2.67, -1.888], [0.0, 0.0, -0.629], [-1.259, 4.451, -0.629], [2.518, 3.561, -0.629], [1.259, 0.89, -0.629], [-2.518, 3.561, -0.629], [1.259, 4.451, -0.629], [0.0, 3.561, -0.629], [-1.259, 0.89, -0.629], [1.259, 1.78, 0.629], [0.0, 6.231, 0.629], [-1.259, 1.78, 0.629], [2.518, 2.67, 0.629], [-1.259, 5.341, 0.629], [-2.518, 2.67, 0.629], [1.259, 5.341, 0.629], [0.0, 2.67, 0.629], [2.518, 3.561, 1.888], [1.259, 0.89, 1.888], [0.0, 3.561, 1.888], [-1.259, 0.89, 1.888], [0.0, 0.0, 1.888], [-1.259, 4.451, 1.888], [-2.518, 3.561, 1.888], [1.259, 4.451, 1.888], [-1.259, 1.78, 3.147], [2.518, 2.67, 3.147], [1.259, 5.341, 3.147], [0.0, 2.67, 3.147], [1.259, 1.78, 3.147], [0.0, 6.231, 3.147], [-1.259, 5.341, 3.147], [-2.518, 2.67, 3.147], [2.519, 3.562, 4.4], [-1.255, 4.446, 4.406], [-2.518, 3.57, 4.402], [0.004, 3.565, 4.402], [3.779, 4.451, 4.407], [1.262, 4.45, 4.399], [0.005, 0.008, 4.404], [-3.773, 4.451, 4.403], [2.53, 2.661, 5.673], [-1.246, 5.346, 5.665], [1.263, 5.346, 5.666], [-1.257, 1.793, 5.67], [1.265, 1.786, 5.665], [0.007, 2.663, 5.668], [-2.517, 2.668, 5.664], [0.007, 6.228, 5.673], [2.527, 3.586, 6.921], [-2.511, 3.584, 6.912], [0.014, 3.585, 6.931], [1.269, 4.442, 6.942], [0.011, 0.027, 6.936], [-1.248, 4.434, 6.932], [3.788, 4.439, 6.94], [-3.768, 4.44, 6.938], [1.26, 5.904, 8.312], [1.26, 2.342, 8.312], [-1.247, 2.342, 8.312], [-1.246, 5.899, 8.31], [0.008, 4.247, 9.645], [0.007, 0.686, 9.645], [-2.511, 4.277, 9.704], [2.525, 4.276, 9.704], [1.264, 6.057, 10.874], [1.264, 2.496, 10.874], [-1.253, 2.497, 10.874], [-1.253, 6.058, 10.874], [0.006, 0.716, 12.124], [0.006, 4.277, 12.124], [-2.512, 4.275, 12.139], [2.523, 4.275, 12.139], [-1.254, 6.054, 13.366], [1.261, 6.054, 13.366], [-1.254, 2.494, 13.366], [1.261, 2.494, 13.366], [2.522, 4.273, 14.609], [-2.513, 4.273, 14.609], [0.004, 0.712, 14.609], [0.004, 4.273, 14.609], [1.259, 2.492, 15.852], [-1.254, 6.053, 15.852], [1.259, 6.052, 15.852], [-1.254, 2.492, 15.852], [0.003, 4.269, 17.094], [0.003, 0.708, 17.094], [2.52, 4.272, 17.078], [-2.515, 4.272, 17.078]]}, "structure_relaxed_in_r2scan": {"lattice_angstrom": [[5.035, 3.561, 0.0], [-5.035, 3.561, 0.0], [-0.002, 2.162, 29.21]], "species": ["Ni", "Ni", "Ni", "Ni", "Ge", "Ge", "Ni", "Ni", "Ni", "Ni", "Ni", "Ni", "C", "C", "C", "C", "C", "C", "C", "C", "C", "C", "C", "C", "C", "C", "C", "C", "C", "C", "C", "C", "C", "C", "C", "C", "C", "C", "C", "C", "C", "C", "C", "C", "C", "C", "C", "C", "C", "C", "C", "C", "C", "C", "C", "C", "C", "C", "C", "C", "C", "C", "C", "C", "C", "C", "C", "C", "C", "C", "C", "C", "C", "C", "C", "C", "C", "C", "C", "C", "C", "C", "C", "C", "C", "C", "C", "C", "C", "C", "C", "C", "C", "C", "C", "C", "C", "C", "C", "C", "C", "C", "C", "C", "C", "C", "C", "C", "Ni", "Ni", "Ni", "Ni", "Ni", "Ni", "Ge", "Ge", "Ni", "Ni", "Ni", "Ni", "Ge", "Ge", "Ni", "Ni", "Ni", "Ni", "Ni", "Ni", "Ge", "Ge", "Ni", "Ni", "Ni", "Ni", "Ni", "Ni", "Ge", "Ge", "Ni", "Ni"], "cartesian_positions_angstrom": [[-3.77, 3.823, -10.877], [-1.257, 3.824, -10.877], [1.266, 3.824, -10.876], [3.779, 3.823, -10.877], [-2.513, 2.051, -9.665], [2.522, 2.051, -9.665], [0.004, 2.053, -9.62], [0.005, 5.613, -9.619], [-3.77, 3.932, -8.338], [-1.256, 3.933, -8.336], [1.264, 3.932, -8.337], [3.78, 3.931, -8.339], [0.005, 2.629, -6.915], [1.267, 1.798, -6.927], [0.008, 6.193, -6.913], [1.269, 5.358, -6.926], [-1.255, 5.361, -6.923], [-1.256, 1.795, -6.927], [-2.51, 2.668, -6.912], [2.523, 2.67, -6.913], [0.001, 3.567, -5.678], [0.004, 0.012, -5.676], [-2.512, 3.562, -5.667], [1.259, 4.443, -5.67], [-3.768, 4.446, -5.669], [2.516, 3.567, -5.673], [-1.256, 4.446, -5.668], [3.776, 4.442, -5.67], [0.0, 2.669, -4.407], [-2.515, 2.665, -4.403], [-1.259, 5.343, -4.406], [-1.255, 1.778, -4.407], [2.517, 2.674, -4.406], [0.0, 6.229, -4.404], [1.256, 1.783, -4.405], [1.258, 5.341, -4.408], [-2.518, 3.561, -3.147], [1.259, 4.451, -3.147], [0.0, 0.0, -3.147], [-1.259, 4.451, -3.147], [0.0, 3.561, -3.147], [-1.259, 0.89, -3.147], [2.518, 3.561, -3.147], [1.259, 0.89, -3.147], [-1.259, 5.341, -1.888], [-2.518, 2.67, -1.888], [1.259, 1.78, -1.888], [0.0, 6.231, -1.888], [1.259, 5.341, -1.888], [0.0, 2.67, -1.888], [-1.259, 1.78, -1.888], [2.518, 2.67, -1.888], [0.0, 0.0, -0.629], [-1.259, 4.451, -0.629], [2.518, 3.561, -0.629], [1.259, 0.89, -0.629], [-2.518, 3.561, -0.629], [1.259, 4.451, -0.629], [0.0, 3.561, -0.629], [-1.259, 0.89, -0.629], [1.259, 1.78, 0.629], [0.0, 6.231, 0.629], [-1.259, 1.78, 0.629], [2.518, 2.67, 0.629], [-1.259, 5.341, 0.629], [-2.518, 2.67, 0.629], [1.259, 5.341, 0.629], [0.0, 2.67, 0.629], [2.518, 3.561, 1.888], [1.259, 0.89, 1.888], [0.0, 3.561, 1.888], [-1.259, 0.89, 1.888], [0.0, 0.0, 1.888], [-1.259, 4.451, 1.888], [-2.518, 3.561, 1.888], [1.259, 4.451, 1.888], [-1.259, 1.78, 3.147], [2.518, 2.67, 3.147], [1.259, 5.341, 3.147], [0.0, 2.67, 3.147], [1.259, 1.78, 3.147], [0.0, 6.231, 3.147], [-1.259, 5.341, 3.147], [-2.518, 2.67, 3.147], [2.516, 3.568, 4.399], [-1.261, 4.455, 4.412], [-2.517, 3.561, 4.406], [-0.005, 3.568, 4.402], [3.781, 4.45, 4.406], [1.252, 4.452, 4.408], [0.004, 0.006, 4.405], [-3.774, 4.451, 4.406], [2.514, 2.67, 5.663], [-1.263, 5.354, 5.673], [1.265, 5.353, 5.669], [-1.258, 1.788, 5.668], [1.257, 1.789, 5.669], [-0.001, 2.667, 5.671], [-2.512, 2.67, 5.673], [0.002, 6.224, 5.672], [2.523, 3.561, 6.91], [-2.516, 3.566, 6.915], [0.008, 3.6, 6.911], [1.269, 4.434, 6.922], [0.0, 0.037, 6.91], [-1.254, 4.43, 6.923], [3.777, 4.434, 6.924], [-3.775, 4.432, 6.923], [1.263, 5.861, 8.334], [1.264, 2.3, 8.334], [-1.257, 2.301, 8.334], [-1.257, 5.86, 8.334], [0.003, 4.182, 9.617], [0.003, 0.621, 9.617], [-2.515, 4.184, 9.663], [2.521, 4.184, 9.663], [1.264, 5.974, 10.874], [1.264, 2.414, 10.874], [-1.258, 2.414, 10.874], [-1.258, 5.974, 10.874], [0.003, 0.639, 12.102], [0.003, 4.2, 12.102], [-2.515, 4.194, 12.128], [2.521, 4.194, 12.128], [-1.253, 5.979, 13.36], [1.259, 5.979, 13.36], [-1.253, 2.419, 13.36], [1.259, 2.419, 13.36], [2.52, 4.201, 14.604], [-2.515, 4.201, 14.604], [0.003, 0.64, 14.604], [0.003, 4.201, 14.604], [1.258, 2.423, 15.847], [-1.253, 5.984, 15.847], [1.258, 5.984, 15.847], [-1.253, 2.423, 15.847], [0.003, 4.201, 17.106], [0.003, 0.641, 17.106], [2.52, 4.207, 17.08], [-2.515, 4.207, 17.08]]}}, {"contact_face": "(100)", "contact_strains_percent": [0.8, -5.0], "area_angstrom2": 35.9, "formula": "C102Ge12Ni42", "electron_barrier_eV": 4.26, "hole_barrier_eV": 1.04, "interface_energy_J_per_m2": 4.14, "rough_electron_barriers_at_the_semiconductors_upper_and_lower_faces_from_the_field_in_its_middle_eV": [4.33, 4.19], "k_mesh": [6, 4, 1], "largest_force_eV_per_angstrom": 0.25, "relaxation_settled": true, "thickest_mixed_layer_angstrom": 0.0, "contact_atoms": 54, "contact_atoms_over_3.6_angstrom_from_the_semiconductors": 36, "structure_from_the_learned_potential": {"lattice_angstrom": [[-5.035, 0.0, 0.0], [-2.518, -7.121, 0.0], [-2.522, -3.249, 32.583]], "species": ["Ni", "Ge", "Ni", "Ge", "Ni", "Ge", "Ni", "Ni", "Ni", "Ni", "Ni", "Ni", "C", "C", "C", "C", "C", "C", "C", "C", "C", "C", "C", "C", "C", "C", "C", "C", "C", "C", "C", "C", "C", "C", "C", "C", "C", "C", "C", "C", "C", "C", "C", "C", "C", "C", "C", "C", "C", "C", "C", "C", "C", "C", "C", "C", "C", "C", "C", "C", "C", "C", "C", "C", "C", "C", "C", "C", "C", "C", "C", "C", "C", "C", "C", "C", "C", "C", "C", "C", "C", "C", "C", "C", "C", "C", "C", "C", "C", "C", "C", "C", "C", "C", "C", "C", "C", "C", "C", "C", "C", "C", "C", "C", "C", "C", "C", "C", "C", "C", "C", "C", "C", "C", "Ni", "Ni", "Ni", "Ni", "Ni", "Ni", "Ge", "Ni", "Ge", "Ni", "Ge", "Ni", "Ni", "Ni", "Ni", "Ni", "Ni", "Ni", "Ge", "Ni", "Ge", "Ni", "Ge", "Ni", "Ni", "Ni", "Ni", "Ni", "Ni", "Ni", "Ge", "Ni", "Ge", "Ni", "Ge", "Ni", "Ni", "Ni", "Ni", "Ni", "Ni", "Ni"], "cartesian_positions_angstrom": [[-2.521, -6.967, -10.478], [-5.037, -6.957, -10.46], [-5.039, -4.504, -10.414], [-2.52, -4.525, -10.416], [-2.525, -2.208, -10.325], [-5.041, -2.196, -10.304], [-3.752, -5.747, -8.759], [-6.318, -5.747, -8.757], [-3.799, -0.911, -8.583], [-1.252, -0.912, -8.584], [-3.799, -3.382, -8.293], [-1.255, -3.383, -8.291], [-3.781, -5.237, -6.923], [-6.283, -5.238, -6.918], [-5.034, -0.985, -6.901], [-2.516, -1.002, -6.898], [-1.256, -1.841, -6.879], [-5.031, -4.381, -6.875], [-3.778, -1.84, -6.88], [-2.515, -4.399, -6.862], [-5.039, -7.106, -5.728], [-2.516, -7.103, -5.726], [-3.779, -6.23, -5.719], [-6.291, -6.228, -5.709], [-1.255, -2.695, -5.62], [-5.029, -3.547, -5.612], [-3.775, -2.689, -5.621], [-2.517, -3.546, -5.617], [-3.77, -5.35, -4.413], [-6.293, -5.348, -4.408], [-5.031, -0.878, -4.418], [-2.521, -0.876, -4.415], [-3.774, -1.765, -4.403], [-1.262, -1.76, -4.397], [-2.514, -4.462, -4.394], [-5.032, -4.466, -4.392], [-5.036, -3.561, -3.147], [-6.294, -6.231, -3.147], [-2.518, -3.561, -3.147], [-3.777, -6.231, -3.147], [-2.518, 0.0, -3.147], [-3.777, -2.67, -3.147], [0.0, 0.0, -3.147], [-1.259, -2.67, -3.147], [-3.777, -1.78, -1.888], [-5.036, -4.451, -1.888], [-1.259, -1.78, -1.888], [-2.518, -4.451, -1.888], [-3.777, -5.341, -1.888], [-2.518, -0.89, -1.888], [-6.294, -5.341, -1.888], [-5.036, -0.89, -1.888], [-2.518, 0.0, -0.629], [-3.777, -2.67, -0.629], [0.0, 0.0, -0.629], [-1.259, -2.67, -0.629], [-2.518, -3.561, -0.629], [-3.777, -6.231, -0.629], [-5.036, -3.561, -0.629], [-6.294, -6.231, -0.629], [-3.777, -5.341, 0.629], [-2.518, -0.89, 0.629], [-6.294, -5.341, 0.629], [-5.036, -0.89, 0.629], [-1.259, -1.78, 0.629], [-2.518, -4.451, 0.629], [-3.777, -1.78, 0.629], [-5.036, -4.451, 0.629], [-2.518, -3.561, 1.888], [-3.777, -6.231, 1.888], [-5.036, -3.561, 1.888], [-6.294, -6.231, 1.888], [0.0, 0.0, 1.888], [-1.259, -2.67, 1.888], [-2.518, 0.0, 1.888], [-3.777, -2.67, 1.888], [-1.259, -1.78, 3.147], [-2.518, -4.451, 3.147], [-3.777, -1.78, 3.147], [-5.036, -4.451, 3.147], [-6.294, -5.341, 3.147], [-5.036, -0.89, 3.147], [-3.777, -5.341, 3.147], [-2.518, -0.89, 3.147], [-6.294, -6.243, 4.395], [-3.771, -6.249, 4.395], [-2.519, -3.556, 4.408], [-5.037, -3.555, 4.404], [-3.777, -2.667, 4.415], [0.006, -0.02, 4.411], [-2.518, -0.015, 4.412], [-1.26, -2.664, 4.412], [-6.296, -5.343, 5.632], [-2.521, -4.46, 5.632], [-3.784, -5.344, 5.631], [-5.042, -4.452, 5.631], [-2.522, -0.899, 5.693], [-5.033, -0.898, 5.695], [-3.78, -1.78, 5.71], [-1.258, -1.775, 5.708], [-6.301, -6.228, 6.859], [-3.778, -6.23, 6.866], [-5.042, -7.096, 6.92], [-2.522, -7.097, 6.922], [-5.041, -3.552, 6.917], [-2.52, -3.554, 6.912], [-1.263, -2.701, 6.931], [-3.779, -2.705, 6.929], [-5.043, -4.516, 8.09], [-2.527, -4.51, 8.091], [-6.3, -5.342, 8.094], [-3.789, -5.343, 8.1], [-2.52, -0.6, 8.302], [-5.04, -0.587, 8.324], [-1.262, -1.883, 8.735], [-3.784, -1.883, 8.733], [-6.306, -6.749, 9.505], [-3.78, -6.75, 9.508], [-3.788, -4.18, 9.688], [-6.302, -4.18, 9.688], [-5.042, -3.044, 11.36], [-5.044, -0.736, 11.365], [-2.524, -5.444, 11.377], [-2.525, -2.974, 11.356], [-2.526, -0.675, 11.422], [-5.043, -5.462, 11.408], [-3.788, -1.872, 13.172], [-6.312, -6.616, 13.189], [-3.776, -6.616, 13.189], [-3.78, -4.241, 13.162], [-6.306, -4.241, 13.161], [-1.264, -1.871, 13.173], [-2.525, -0.685, 14.982], [-5.043, -0.69, 14.983], [-2.524, -5.428, 14.985], [-5.043, -5.426, 14.973], [-5.042, -3.058, 14.978], [-2.525, -3.055, 14.974], [-3.784, -1.87, 16.783], [-6.302, -6.618, 16.775], [-3.785, -6.618, 16.775], [-3.785, -4.243, 16.776], [-6.303, -4.243, 16.776], [-1.268, -1.87, 16.783], [-2.525, -0.682, 18.584], [-5.044, -0.675, 18.58], [-2.525, -5.433, 18.578], [-5.044, -5.439, 18.569], [-5.042, -3.06, 18.576], [-2.526, -3.061, 18.581], [-3.788, -1.866, 20.374], [-6.303, -6.607, 20.393], [-3.787, -6.607, 20.393], [-3.792, -4.26, 20.368], [-6.296, -4.26, 20.368], [-1.263, -1.867, 20.374]]}, "structure_relaxed_in_r2scan": {"lattice_angstrom": [[-5.035, 0.0, 0.0], [-2.518, -7.121, 0.0], [-2.518, -3.203, 32.632]], "species": ["Ni", "Ge", "Ni", "Ge", "Ni", "Ge", "Ni", "Ni", "Ni", "Ni", "Ni", "Ni", "C", "C", "C", "C", "C", "C", "C", "C", "C", "C", "C", "C", "C", "C", "C", "C", "C", "C", "C", "C", "C", "C", "C", "C", "C", "C", "C", "C", "C", "C", "C", "C", "C", "C", "C", "C", "C", "C", "C", "C", "C", "C", "C", "C", "C", "C", "C", "C", "C", "C", "C", "C", "C", "C", "C", "C", "C", "C", "C", "C", "C", "C", "C", "C", "C", "C", "C", "C", "C", "C", "C", "C", "C", "C", "C", "C", "C", "C", "C", "C", "C", "C", "C", "C", "C", "C", "C", "C", "C", "C", "C", "C", "C", "C", "C", "C", "C", "C", "C", "C", "C", "C", "Ni", "Ni", "Ni", "Ni", "Ni", "Ni", "Ge", "Ni", "Ge", "Ni", "Ge", "Ni", "Ni", "Ni", "Ni", "Ni", "Ni", "Ni", "Ge", "Ni", "Ge", "Ni", "Ge", "Ni", "Ni", "Ni", "Ni", "Ni", "Ni", "Ni", "Ge", "Ni", "Ge", "Ni", "Ge", "Ni", "Ni", "Ni", "Ni", "Ni", "Ni", "Ni"], "cartesian_positions_angstrom": [[-2.518, -6.965, -10.496], [-5.037, -6.946, -10.441], [-5.035, -4.508, -10.411], [-2.519, -4.526, -10.404], [-2.522, -2.211, -10.336], [-5.037, -2.204, -10.299], [-3.728, -5.764, -8.741], [-6.34, -5.763, -8.743], [-3.794, -0.932, -8.594], [-1.25, -0.934, -8.599], [-3.796, -3.392, -8.342], [-1.243, -3.392, -8.34], [-3.779, -5.232, -6.901], [-6.293, -5.233, -6.9], [-5.036, -0.996, -6.872], [-2.52, -1.002, -6.878], [-1.262, -1.822, -6.866], [-5.036, -4.402, -6.855], [-3.776, -1.823, -6.864], [-2.519, -4.418, -6.849], [-5.036, -7.109, -5.724], [-2.518, -7.111, -5.724], [-3.777, -6.238, -5.72], [-6.294, -6.238, -5.717], [-1.261, -2.694, -5.621], [-5.037, -3.543, -5.613], [-3.779, -2.696, -5.621], [-2.52, -3.543, -5.628], [-3.776, -5.351, -4.412], [-6.299, -5.349, -4.411], [-5.034, -0.881, -4.411], [-2.519, -0.884, -4.416], [-3.778, -1.768, -4.402], [-1.257, -1.766, -4.402], [-2.521, -4.46, -4.4], [-5.037, -4.466, -4.395], [-5.036, -3.561, -3.147], [-6.294, -6.231, -3.147], [-2.518, -3.561, -3.147], [-3.777, -6.231, -3.147], [-2.518, 0.0, -3.147], [-3.777, -2.67, -3.147], [0.0, 0.0, -3.147], [-1.259, -2.67, -3.147], [-3.777, -1.78, -1.888], [-5.036, -4.451, -1.888], [-1.259, -1.78, -1.888], [-2.518, -4.451, -1.888], [-3.777, -5.341, -1.888], [-2.518, -0.89, -1.888], [-6.294, -5.341, -1.888], [-5.036, -0.89, -1.888], [-2.518, 0.0, -0.629], [-3.777, -2.67, -0.629], [0.0, 0.0, -0.629], [-1.259, -2.67, -0.629], [-2.518, -3.561, -0.629], [-3.777, -6.231, -0.629], [-5.036, -3.561, -0.629], [-6.294, -6.231, -0.629], [-3.777, -5.341, 0.629], [-2.518, -0.89, 0.629], [-6.294, -5.341, 0.629], [-5.036, -0.89, 0.629], [-1.259, -1.78, 0.629], [-2.518, -4.451, 0.629], [-3.777, -1.78, 0.629], [-5.036, -4.451, 0.629], [-2.518, -3.561, 1.888], [-3.777, -6.231, 1.888], [-5.036, -3.561, 1.888], [-6.294, -6.231, 1.888], [0.0, 0.0, 1.888], [-1.259, -2.67, 1.888], [-2.518, 0.0, 1.888], [-3.777, -2.67, 1.888], [-1.259, -1.78, 3.147], [-2.518, -4.451, 3.147], [-3.777, -1.78, 3.147], [-5.036, -4.451, 3.147], [-6.294, -5.341, 3.147], [-5.036, -0.89, 3.147], [-3.777, -5.341, 3.147], [-2.518, -0.89, 3.147], [-6.294, -6.242, 4.394], [-3.782, -6.237, 4.398], [-2.52, -3.558, 4.405], [-5.034, -3.554, 4.403], [-3.776, -2.666, 4.412], [-0.004, -0.007, 4.413], [-2.519, -0.014, 4.415], [-1.261, -2.672, 4.409], [-6.295, -5.34, 5.637], [-2.513, -4.45, 5.646], [-3.772, -5.333, 5.639], [-5.036, -4.456, 5.64], [-2.516, -0.904, 5.691], [-5.039, -0.898, 5.691], [-3.78, -1.777, 5.701], [-1.258, -1.785, 5.701], [-6.296, -6.235, 6.879], [-3.777, -6.233, 6.876], [-5.036, -7.105, 6.926], [-2.518, -7.106, 6.932], [-5.034, -3.545, 6.922], [-2.52, -3.536, 6.929], [-1.258, -2.694, 6.929], [-3.778, -2.687, 6.926], [-5.036, -4.511, 8.084], [-2.518, -4.503, 8.081], [-6.294, -5.33, 8.103], [-3.778, -5.332, 8.102], [-2.516, -0.615, 8.293], [-5.036, -0.619, 8.31], [-1.261, -1.893, 8.774], [-3.772, -1.889, 8.774], [-6.305, -6.732, 9.545], [-3.767, -6.731, 9.541], [-3.781, -4.144, 9.71], [-6.294, -4.148, 9.71], [-5.036, -3.008, 11.385], [-5.043, -0.704, 11.408], [-2.518, -5.426, 11.384], [-2.516, -2.923, 11.36], [-2.522, -0.635, 11.417], [-5.036, -5.427, 11.428], [-3.779, -1.833, 13.196], [-6.306, -6.577, 13.213], [-3.774, -6.575, 13.216], [-3.766, -4.2, 13.176], [-6.303, -4.201, 13.177], [-1.26, -1.832, 13.198], [-2.52, -0.644, 15.012], [-5.038, -0.646, 15.009], [-2.519, -5.386, 15.016], [-5.038, -5.381, 15.002], [-5.036, -3.018, 15.005], [-2.517, -3.016, 15.005], [-3.779, -1.829, 16.815], [-6.295, -6.577, 16.807], [-3.779, -6.577, 16.804], [-3.779, -4.2, 16.812], [-6.295, -4.2, 16.812], [-1.261, -1.829, 16.816], [-2.52, -0.637, 18.629], [-5.04, -0.635, 18.616], [-2.519, -5.39, 18.619], [-5.035, -5.395, 18.605], [-5.037, -3.018, 18.628], [-2.519, -3.016, 18.621], [-3.782, -1.822, 20.422], [-6.297, -6.566, 20.433], [-3.78, -6.566, 20.438], [-3.783, -4.22, 20.419], [-6.287, -4.219, 20.417], [-1.258, -1.822, 20.423]]}}, {"contact_face": "(110)", "contact_strains_percent": [0.8, 0.8], "area_angstrom2": 53.8, "formula": "C168Ge15Ni51", "electron_barrier_eV": 4.13, "hole_barrier_eV": 1.17, "interface_energy_J_per_m2": 4.47, "k_mesh": [4, 4, 1], "largest_force_eV_per_angstrom": 0.161, "relaxation_settled": true, "thickest_mixed_layer_angstrom": 0.0, "contact_atoms": 66, "contact_atoms_over_3.6_angstrom_from_the_semiconductors": 42, "structure_from_the_learned_potential": {"lattice_angstrom": [[5.035, 3.561, 0.0], [-5.035, 7.121, 0.0], [0.414, -4.159, 31.887]], "species": ["Ni", "Ni", "Ni", "Ni", "Ni", "Ni", "Ge", "Ni", "Ni", "Ge", "Ni", "Ge", "Ni", "Ni", "Ni", "Ni", "Ni", "Ni", "C", "C", "C", "C", "C", "C", "C", "C", "C", "C", "C", "C", "C", "C", "C", "C", "C", "C", "C", "C", "C", "C", "C", "C", "C", "C", "C", "C", "C", "C", "C", "C", "C", "C", "C", "C", "C", "C", "C", "C", "C", "C", "C", "C", "C", "C", "C", "C", "C", "C", "C", "C", "C", "C", "C", "C", "C", "C", "C", "C", "C", "C", "C", "C", "C", "C", "C", "C", "C", "C", "C", "C", "C", "C", "C", "C", "C", "C", "C", "C", "C", "C", "C", "C", "C", "C", "C", "C", "C", "C", "C", "C", "C", "C", "C", "C", "C", "C", "C", "C", "C", "C", "C", "C", "C", "C", "C", "C", "C", "C", "C", "C", "C", "C", "C", "C", "C", "C", "C", "C", "C", "C", "C", "C", "C", "C", "C", "C", "C", "C", "C", "C", "C", "C", "C", "C", "C", "C", "C", "C", "C", "C", "C", "C", "C", "C", "C", "C", "C", "C", "C", "C", "C", "C", "C", "C", "C", "C", "C", "C", "C", "C", "C", "C", "C", "C", "C", "C", "Ni", "Ni", "Ni", "Ni", "Ni", "Ni", "Ge", "Ni", "Ge", "Ni", "Ni", "Ge", "Ni", "Ni", "Ni", "Ni", "Ni", "Ni", "Ni", "Ni", "Ni", "Ge", "Ge", "Ge", "Ni", "Ni", "Ni", "Ni", "Ni", "Ni", "Ni", "Ni", "Ni", "Ge", "Ge", "Ge", "Ni", "Ni", "Ni", "Ni", "Ni", "Ni", "Ni", "Ni", "Ni", "Ge", "Ge", "Ge"], "cartesian_positions_angstrom": [[1.595, 6.317, -11.012], [-0.892, 9.884, -10.988], [-0.014, 1.553, -10.981], [-2.562, 5.118, -10.97], [0.866, 3.867, -10.922], [-1.659, 7.466, -10.89], [2.078, 2.065, -9.796], [2.926, 4.65, -9.791], [-0.437, 5.559, -9.777], [0.412, 8.177, -9.746], [-3.816, 6.904, -9.722], [-1.297, 3.338, -9.694], [1.53, 6.399, -8.559], [3.987, 2.883, -8.532], [-0.015, 1.544, -8.467], [-2.508, 5.128, -8.456], [1.135, 3.834, -8.302], [-1.288, 7.366, -8.284], [1.237, 5.339, -6.915], [-0.04, 6.2, -6.918], [2.498, 2.63, -6.916], [-1.232, 1.852, -6.904], [-1.266, 8.89, -6.906], [-0.008, 9.716, -6.9], [2.504, 6.154, -6.889], [-3.74, 5.423, -6.89], [1.224, 1.832, -6.865], [-1.292, 5.381, -6.846], [0.022, 2.659, -6.845], [-2.489, 6.216, -6.83], [3.781, 4.445, -5.696], [1.27, 8.002, -5.694], [2.515, 7.119, -5.686], [0.004, 7.13, -5.679], [2.519, 3.571, -5.69], [5.033, 3.565, -5.697], [-3.778, 7.998, -5.681], [-1.262, 4.428, -5.672], [1.255, 4.439, -5.662], [-0.0, 3.593, -5.661], [-2.521, 7.158, -5.656], [-1.262, 8.0, -5.656], [0.004, 6.228, -4.406], [-3.774, 5.34, -4.408], [2.519, 2.675, -4.41], [-1.26, 1.78, -4.407], [1.256, 1.782, -4.409], [2.513, 6.228, -4.409], [0.003, 9.795, -4.415], [-0.003, 2.672, -4.402], [-1.262, 5.342, -4.404], [1.262, 5.339, -4.409], [-1.256, 8.908, -4.407], [-2.518, 6.23, -4.402], [-2.518, 7.121, -3.147], [1.259, 8.011, -3.147], [2.518, 3.561, -3.147], [-3.777, 8.011, -3.147], [0.0, 3.561, -3.147], [3.777, 4.451, -3.147], [0.0, 7.121, -3.147], [-1.259, 4.451, -3.147], [0.0, 0.0, -3.147], [-1.259, 8.011, -3.147], [-2.518, 3.561, -3.147], [1.259, 4.451, -3.147], [-1.259, 8.902, -1.888], [-2.518, 6.231, -1.888], [3.777, 5.341, -1.888], [2.518, 2.67, -1.888], [1.259, 5.341, -1.888], [0.0, 2.67, -1.888], [-3.777, 5.341, -1.888], [0.0, 6.231, -1.888], [1.259, 1.78, -1.888], [0.0, 9.792, -1.888], [-1.259, 5.341, -1.888], [2.518, 6.231, -1.888], [0.0, 0.0, -0.629], [-1.259, 8.011, -0.629], [0.0, 3.561, -0.629], [3.777, 4.451, -0.629], [-2.518, 3.561, -0.629], [1.259, 4.451, -0.629], [-2.518, 7.121, -0.629], [1.259, 8.011, -0.629], [2.518, 3.561, -0.629], [1.259, 0.89, -0.629], [0.0, 7.121, -0.629], [-1.259, 4.451, -0.629], [1.259, 1.78, 0.629], [0.0, 9.792, 0.629], [1.259, 5.341, 0.629], [0.0, 2.67, 0.629], [-1.259, 5.341, 0.629], [2.518, 6.231, 0.629], [-1.259, 8.902, 0.629], [-2.518, 6.231, 0.629], [-1.259, 1.78, 0.629], [2.518, 2.67, 0.629], [-3.777, 5.341, 0.629], [0.0, 6.231, 0.629], [2.518, 3.561, 1.888], [1.259, 0.89, 1.888], [-2.518, 3.561, 1.888], [1.259, 4.451, 1.888], [0.0, 7.121, 1.888], [-1.259, 4.451, 1.888], [0.0, 0.0, 1.888], [-1.259, 8.011, 1.888], [0.0, 3.561, 1.888], [3.777, 4.451, 1.888], [-2.518, 7.121, 1.888], [1.259, 8.011, 1.888], [-1.259, 1.78, 3.147], [2.518, 2.67, 3.147], [-1.259, 5.341, 3.147], [2.518, 6.231, 3.147], [-3.777, 5.341, 3.147], [0.0, 6.231, 3.147], [1.259, 1.78, 3.147], [0.0, 9.792, 3.147], [1.259, 5.341, 3.147], [0.0, 2.67, 3.147], [-1.259, 8.902, 3.147], [-2.518, 6.231, 3.147], [-0.004, 7.122, 4.403], [-2.527, 7.124, 4.402], [-1.264, 8.01, 4.404], [-0.004, 3.563, 4.404], [-2.521, 3.557, 4.409], [1.257, 4.448, 4.402], [2.517, 3.56, 4.404], [3.774, 4.45, 4.404], [-1.264, 4.45, 4.401], [1.25, 0.894, 4.406], [-0.004, -0.002, 4.406], [1.257, 8.009, 4.402], [-0.005, 2.673, 5.66], [-0.001, 6.227, 5.656], [-2.523, 6.228, 5.655], [-1.261, 8.899, 5.662], [2.517, 2.67, 5.66], [1.254, 1.783, 5.662], [-1.263, 5.339, 5.657], [2.516, 6.227, 5.669], [1.257, 5.336, 5.662], [-0.003, 9.789, 5.666], [-3.78, 5.336, 5.661], [3.777, 5.339, 5.664], [-3.782, 8.009, 6.911], [-1.265, 4.451, 6.913], [2.511, 3.565, 6.915], [-0.007, 3.564, 6.917], [-2.524, 7.12, 6.91], [-0.002, 7.12, 6.914], [-1.26, 8.009, 6.922], [1.253, 8.008, 6.923], [1.255, 4.455, 6.926], [2.516, 7.12, 6.925], [-5.04, 7.12, 6.923], [3.77, 4.448, 6.922], [2.516, 2.659, 8.162], [-1.26, 5.38, 8.164], [1.258, 1.818, 8.166], [-0.002, 6.222, 8.173], [-2.523, 6.21, 8.184], [-0.002, 2.655, 8.189], [-1.257, 8.912, 8.195], [1.263, 5.355, 8.204], [1.255, 8.898, 8.205], [3.778, 5.341, 8.204], [2.53, 6.221, 8.211], [0.009, 9.778, 8.207], [-3.748, 7.999, 9.345], [-1.227, 4.446, 9.351], [-2.548, 7.168, 9.359], [-0.029, 3.613, 9.375], [0.04, 0.081, 9.401], [1.251, 7.931, 9.408], [-2.481, 3.64, 9.411], [2.516, 3.547, 9.415], [3.773, 4.374, 9.411], [-0.017, 7.121, 9.428], [1.247, 4.406, 9.428], [-1.293, 7.979, 9.43], [2.487, 2.019, 10.793], [-0.136, 5.613, 10.816], [-3.762, 6.899, 10.968], [-1.268, 3.318, 10.976], [2.725, 4.663, 11.038], [0.272, 8.18, 11.07], [-2.554, 5.114, 12.208], [-0.039, 1.558, 12.232], [-0.848, 9.954, 12.258], [-1.697, 7.336, 12.287], [1.665, 6.429, 12.3], [0.818, 3.844, 12.307], [2.115, 2.122, 13.399], [-0.394, 5.644, 13.433], [-3.821, 6.897, 13.486], [-1.274, 3.327, 13.496], [2.883, 4.54, 13.495], [0.334, 8.096, 13.52], [-0.88, 9.878, 14.733], [-2.543, 5.113, 14.691], [0.82, 3.892, 14.742], [-1.709, 7.472, 14.721], [1.645, 6.306, 14.734], [-0.024, 1.546, 14.712], [-0.444, 5.705, 15.929], [2.903, 4.518, 15.97], [-3.806, 6.878, 15.966], [0.392, 8.083, 15.968], [-1.292, 3.335, 15.974], [2.072, 2.122, 15.929], [-1.711, 7.477, 17.194], [1.646, 6.298, 17.21], [-0.026, 1.545, 17.194], [-2.544, 5.105, 17.189], [0.809, 3.92, 17.203], [-0.868, 9.857, 17.208], [-1.286, 3.307, 18.465], [2.073, 2.15, 18.418], [0.38, 8.08, 18.44], [-0.456, 5.699, 18.42], [2.912, 4.51, 18.444], [-3.806, 6.891, 18.465], [-2.54, 5.078, 19.654], [0.798, 3.941, 19.666], [-0.868, 9.86, 19.709], [1.651, 6.293, 19.69], [-0.03, 1.536, 19.676], [-1.717, 7.49, 19.666]]}, "structure_relaxed_in_r2scan": {"lattice_angstrom": [[5.035, 3.561, 0.0], [-5.035, 7.121, 0.0], [0.399, -4.163, 31.916]], "species": ["Ni", "Ni", "Ni", "Ni", "Ni", "Ni", "Ge", "Ni", "Ni", "Ge", "Ni", "Ge", "Ni", "Ni", "Ni", "Ni", "Ni", "Ni", "C", "C", "C", "C", "C", "C", "C", "C", "C", "C", "C", "C", "C", "C", "C", "C", "C", "C", "C", "C", "C", "C", "C", "C", "C", "C", "C", "C", "C", "C", "C", "C", "C", "C", "C", "C", "C", "C", "C", "C", "C", "C", "C", "C", "C", "C", "C", "C", "C", "C", "C", "C", "C", "C", "C", "C", "C", "C", "C", "C", "C", "C", "C", "C", "C", "C", "C", "C", "C", "C", "C", "C", "C", "C", "C", "C", "C", "C", "C", "C", "C", "C", "C", "C", "C", "C", "C", "C", "C", "C", "C", "C", "C", "C", "C", "C", "C", "C", "C", "C", "C", "C", "C", "C", "C", "C", "C", "C", "C", "C", "C", "C", "C", "C", "C", "C", "C", "C", "C", "C", "C", "C", "C", "C", "C", "C", "C", "C", "C", "C", "C", "C", "C", "C", "C", "C", "C", "C", "C", "C", "C", "C", "C", "C", "C", "C", "C", "C", "C", "C", "C", "C", "C", "C", "C", "C", "C", "C", "C", "C", "C", "C", "C", "C", "C", "C", "C", "C", "Ni", "Ni", "Ni", "Ni", "Ni", "Ni", "Ge", "Ni", "Ge", "Ni", "Ni", "Ge", "Ni", "Ni", "Ni", "Ni", "Ni", "Ni", "Ni", "Ni", "Ni", "Ge", "Ge", "Ge", "Ni", "Ni", "Ni", "Ni", "Ni", "Ni", "Ni", "Ni", "Ni", "Ge", "Ge", "Ge", "Ni", "Ni", "Ni", "Ni", "Ni", "Ni", "Ni", "Ni", "Ni", "Ge", "Ge", "Ge"], "cartesian_positions_angstrom": [[1.659, 6.326, -11.037], [-0.826, 9.901, -10.99], [0.061, 1.577, -10.972], [-2.499, 5.124, -10.964], [0.942, 3.872, -10.949], [-1.592, 7.465, -10.906], [2.145, 2.063, -9.799], [2.987, 4.669, -9.791], [-0.354, 5.546, -9.76], [0.458, 8.166, -9.733], [-3.741, 6.922, -9.686], [-1.226, 3.357, -9.687], [1.641, 6.393, -8.584], [4.072, 2.88, -8.553], [-0.001, 1.525, -8.444], [-2.475, 5.118, -8.454], [1.209, 3.85, -8.364], [-1.282, 7.333, -8.341], [1.245, 5.339, -6.906], [-0.036, 6.191, -6.888], [2.495, 2.635, -6.89], [-1.218, 1.844, -6.863], [-1.268, 8.896, -6.906], [-0.001, 9.718, -6.884], [2.513, 6.164, -6.873], [-3.722, 5.41, -6.868], [1.225, 1.836, -6.835], [-1.283, 5.393, -6.826], [0.019, 2.653, -6.816], [-2.49, 6.229, -6.816], [3.78, 4.432, -5.69], [1.268, 7.998, -5.688], [2.514, 7.122, -5.681], [0.003, 7.133, -5.681], [2.517, 3.566, -5.678], [5.033, 3.559, -5.686], [-3.784, 7.991, -5.676], [-1.265, 4.425, -5.671], [1.259, 4.442, -5.659], [0.003, 3.601, -5.656], [-2.518, 7.168, -5.652], [-1.258, 8.005, -5.656], [0.005, 6.229, -4.407], [-3.774, 5.342, -4.408], [2.518, 2.667, -4.405], [-1.259, 1.78, -4.408], [1.254, 1.781, -4.406], [2.518, 6.229, -4.407], [0.002, 9.788, -4.409], [-0.001, 2.668, -4.402], [-1.261, 5.346, -4.405], [1.265, 5.344, -4.405], [-1.254, 8.906, -4.403], [-2.518, 6.232, -4.402], [-2.518, 7.121, -3.147], [1.259, 8.011, -3.147], [2.518, 3.561, -3.147], [-3.777, 8.011, -3.147], [0.0, 3.561, -3.147], [3.777, 4.451, -3.147], [0.0, 7.121, -3.147], [-1.259, 4.451, -3.147], [0.0, 0.0, -3.147], [-1.259, 8.011, -3.147], [-2.518, 3.561, -3.147], [1.259, 4.451, -3.147], [-1.259, 8.902, -1.888], [-2.518, 6.231, -1.888], [3.777, 5.341, -1.888], [2.518, 2.67, -1.888], [1.259, 5.341, -1.888], [0.0, 2.67, -1.888], [-3.777, 5.341, -1.888], [0.0, 6.231, -1.888], [1.259, 1.78, -1.888], [0.0, 9.792, -1.888], [-1.259, 5.341, -1.888], [2.518, 6.231, -1.888], [0.0, 0.0, -0.629], [-1.259, 8.011, -0.629], [0.0, 3.561, -0.629], [3.777, 4.451, -0.629], [-2.518, 3.561, -0.629], [1.259, 4.451, -0.629], [-2.518, 7.121, -0.629], [1.259, 8.011, -0.629], [2.518, 3.561, -0.629], [1.259, 0.89, -0.629], [0.0, 7.121, -0.629], [-1.259, 4.451, -0.629], [1.259, 1.78, 0.629], [0.0, 9.792, 0.629], [1.259, 5.341, 0.629], [0.0, 2.67, 0.629], [-1.259, 5.341, 0.629], [2.518, 6.231, 0.629], [-1.259, 8.902, 0.629], [-2.518, 6.231, 0.629], [-1.259, 1.78, 0.629], [2.518, 2.67, 0.629], [-3.777, 5.341, 0.629], [0.0, 6.231, 0.629], [2.518, 3.561, 1.888], [1.259, 0.89, 1.888], [-2.518, 3.561, 1.888], [1.259, 4.451, 1.888], [0.0, 7.121, 1.888], [-1.259, 4.451, 1.888], [0.0, 0.0, 1.888], [-1.259, 8.011, 1.888], [0.0, 3.561, 1.888], [3.777, 4.451, 1.888], [-2.518, 7.121, 1.888], [1.259, 8.011, 1.888], [-1.259, 1.78, 3.147], [2.518, 2.67, 3.147], [-1.259, 5.341, 3.147], [2.518, 6.231, 3.147], [-3.777, 5.341, 3.147], [0.0, 6.231, 3.147], [1.259, 1.78, 3.147], [0.0, 9.792, 3.147], [1.259, 5.341, 3.147], [0.0, 2.67, 3.147], [-1.259, 8.902, 3.147], [-2.518, 6.231, 3.147], [0.004, 7.121, 4.405], [-2.516, 7.12, 4.407], [-1.256, 8.01, 4.405], [0.001, 3.561, 4.405], [-2.516, 3.562, 4.405], [1.261, 4.449, 4.404], [2.52, 3.558, 4.406], [3.779, 4.45, 4.406], [-1.257, 4.451, 4.405], [1.262, 0.889, 4.404], [0.002, -0.001, 4.407], [1.262, 8.013, 4.408], [0.001, 2.671, 5.663], [0.007, 6.23, 5.663], [-2.513, 6.23, 5.667], [-1.252, 8.903, 5.664], [2.522, 2.668, 5.664], [1.26, 1.781, 5.661], [-1.253, 5.341, 5.663], [2.524, 6.229, 5.665], [1.266, 5.339, 5.664], [0.008, 9.79, 5.668], [-3.77, 5.339, 5.67], [3.781, 5.339, 5.668], [-3.776, 8.013, 6.919], [-1.258, 4.448, 6.92], [2.525, 3.563, 6.922], [-0.001, 3.564, 6.922], [-2.517, 7.128, 6.923], [0.006, 7.121, 6.923], [-1.251, 8.012, 6.924], [1.262, 8.003, 6.927], [1.264, 4.45, 6.924], [2.523, 7.116, 6.928], [-5.029, 7.118, 6.929], [3.782, 4.444, 6.927], [2.514, 2.661, 8.174], [-1.262, 5.379, 8.175], [1.255, 1.823, 8.171], [-0.003, 6.218, 8.177], [-2.528, 6.205, 8.189], [-0.01, 2.65, 8.191], [-1.259, 8.912, 8.202], [1.259, 5.345, 8.2], [1.255, 8.897, 8.2], [3.775, 5.336, 8.204], [2.522, 6.21, 8.212], [0.009, 9.774, 8.211], [-3.755, 8.006, 9.336], [-1.24, 4.431, 9.336], [-2.548, 7.172, 9.346], [-0.035, 3.611, 9.356], [0.049, 0.065, 9.391], [1.25, 7.94, 9.393], [-2.479, 3.624, 9.385], [2.506, 3.551, 9.423], [3.771, 4.376, 9.404], [-0.018, 7.116, 9.423], [1.235, 4.412, 9.409], [-1.299, 7.967, 9.407], [2.485, 1.987, 10.858], [-0.07, 5.628, 10.883], [-3.742, 6.893, 10.974], [-1.266, 3.299, 10.965], [2.794, 4.659, 11.068], [0.364, 8.172, 11.099], [-2.498, 5.131, 12.205], [0.02, 1.573, 12.208], [-0.813, 9.941, 12.254], [-1.626, 7.321, 12.279], [1.714, 6.447, 12.306], [0.87, 3.837, 12.314], [2.17, 2.119, 13.416], [-0.33, 5.644, 13.461], [-3.771, 6.898, 13.488], [-1.216, 3.349, 13.499], [2.931, 4.555, 13.507], [0.386, 8.101, 13.552], [-0.828, 9.885, 14.745], [-2.486, 5.118, 14.713], [0.884, 3.886, 14.765], [-1.655, 7.47, 14.727], [1.696, 6.314, 14.745], [0.027, 1.552, 14.701], [-0.384, 5.704, 15.954], [2.956, 4.524, 15.993], [-3.753, 6.885, 15.973], [0.443, 8.088, 16.0], [-1.235, 3.332, 15.982], [2.128, 2.119, 15.946], [-1.655, 7.477, 17.213], [1.705, 6.302, 17.233], [0.029, 1.543, 17.206], [-2.49, 5.108, 17.2], [0.863, 3.923, 17.228], [-0.818, 9.859, 17.223], [-1.229, 3.307, 18.475], [2.123, 2.151, 18.427], [0.438, 8.079, 18.472], [-0.4, 5.706, 18.441], [2.965, 4.515, 18.473], [-3.75, 6.889, 18.469], [-2.475, 5.074, 19.667], [0.848, 3.945, 19.692], [-0.814, 9.865, 19.723], [1.702, 6.298, 19.734], [0.021, 1.533, 19.703], [-1.666, 7.499, 19.692]]}}], "notes_on_the_results": {"notes": ["the search could add or remove atoms at the chemical potentials given, as if from a reservoir, and the interface energy includes what that gained; had the two crystals been their only source, with pure elements left over, the same cells would give 4.37 J/m², or less if those elements reacted in turn"]}, "run_times": ["structure search with the learned potential PET-MAD, 3 runs (140 to 234 atoms): 624 to 1,160 s each on 16 vCPUs (AMD EPYC, Intel Xeon).", "r²SCAN relaxation in our DFT code, 3 runs (140 to 234 atoms): 200 to 856 s each on 16 vCPUs (Intel Xeon).", "r²SCAN single point in our DFT code (140 atoms): 869 s on 16 vCPUs (Intel Xeon).", "r²SCAN single point in our DFT code, 2 runs (156 to 234 atoms): 151 to 485 s each on 16 vCPUs (Intel Xeon)."]}